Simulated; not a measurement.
{"series": "Ions by the loss of NtBu from Ta(NtBu)(NEtMe)ₙ, in the gas", "what_changes": "the number of NEtMe ligands, n", "about": "These values are gathered from the members' own records, and the series may have further members that aren't given here. A pair of members is compared in the methods that have both. The methods disagree on it if two put it in opposite orders, each by more than any stated margin, and it's otherwise too close to tell if one is within that margin. Signs are counted likewise. A percentage is null where the mean size is within the margin. Agreement between methods doesn't show that they're right.", "quantities": [{"quantity": "the threshold at 0 K of dissociative attachment, with the electron on what is lost, in eV", "methods_and_checks": ["A threshold is the least energy that an electron has to bring for the parts at rest, with no barrier or resonance calculated, and a negative one means that the step gives out energy. Single points in PySCF, in a triple-zeta basis with diffuse functions (quadruple zeta for CCSD(T)), on ωB97X-D3(BJ) structures, with a shared spin–orbit shift and, unless the value is vertical, zero-point energy. A member may never have been made. Each ion has the lowest form that any start reached. Other isomers weren't searched for, and may lie lower. Thresholds of attachment aren't checked against measurements."], "members": [{"member": "e⁻ + Ta(NtBu) → Ta + NtBu⁻", "note": "ωB97M-V is 0.36 eV from CCSD(T) for this value, so the main value is unsure. One determinant may give only part of the spin–orbit lowering of the free Ta, so thresholds that produce it may be too high.", "ωB97M-V": 5.23, "PBE0-D3(BJ)": 5.48, "r²SCAN-D4": 5.43, "B2GP-PLYP-D3(BJ)": 5.8, "CCSD(T)": 5.59}, {"member": "e⁻ + Ta(NtBu)(NEtMe) → Ta(NEtMe) + NtBu⁻", "note": "In the reference determinant of B2GP-PLYP-D3(BJ), Ta(NEtMe) is a mixture of spins (⟨S²⟩ is 2.19, against 2.00 for a pure triplet), which makes B2GP-PLYP-D3(BJ) less sure.", "ωB97M-V": 5.52, "PBE0-D3(BJ)": 5.63, "r²SCAN-D4": 5.5, "B2GP-PLYP-D3(BJ)": 6.07}, {"member": "e⁻ + Ta(NtBu)(NEtMe)2 → Ta(NEtMe)2 + NtBu⁻", "ωB97M-V": 5.53, "PBE0-D3(BJ)": 5.65, "r²SCAN-D4": 5.56, "B2GP-PLYP-D3(BJ)": 5.9}, {"member": "e⁻ + Ta(NtBu)(NEtMe)3 → Ta(NEtMe)3 + NtBu⁻", "ωB97M-V": 5.92, "PBE0-D3(BJ)": 5.99, "r²SCAN-D4": 5.87, "B2GP-PLYP-D3(BJ)": 6.26}], "agreement": {"margin": 0.05, "all methods": {"on_each_member's_sign": {"agree": 4, "disagree": 0}, "on_each_pair's_order": {"agree": 5, "disagree": 1}}, "PBE0-D3(BJ) against ωB97M-V": {"on_each_member's_sign": {"agree": 4, "disagree": 0}, "on_each_pair's_order": {"agree": 5, "disagree": 0, "too_close_to_tell": 1}, "mean_difference": 0.138, "mean_absolute_difference_as_percent_of_the_mean_size": 2.5, "mean_absolute_difference_in_changes_between_members_as_percent_of_their_mean_size": 26.4}, "r²SCAN-D4 against ωB97M-V": {"on_each_member's_sign": {"agree": 4, "disagree": 0}, "on_each_pair's_order": {"agree": 5, "disagree": 0, "too_close_to_tell": 1}, "mean_difference": 0.04, "mean_absolute_difference_as_percent_of_the_mean_size": 1.4, "mean_absolute_difference_in_changes_between_members_as_percent_of_their_mean_size": 38.5}, "B2GP-PLYP-D3(BJ) against ωB97M-V": {"on_each_member's_sign": {"agree": 4, "disagree": 0}, "on_each_pair's_order": {"agree": 5, "disagree": 0, "too_close_to_tell": 1}, "mean_difference": 0.458, "mean_absolute_difference_as_percent_of_the_mean_size": 8.2, "mean_absolute_difference_in_changes_between_members_as_percent_of_their_mean_size": 41.8}}}, {"quantity": "the threshold at 0 K of dissociative ionisation, in eV", "methods_and_checks": ["A threshold is the least energy that an electron has to bring for the parts at rest, with no barrier or resonance calculated, and a negative one means that the step gives out energy. Single points in PySCF, in a triple-zeta basis with diffuse functions (quadruple zeta for CCSD(T)), on ωB97X-D3(BJ) structures, with a shared spin–orbit shift and, unless the value is vertical, zero-point energy. A member may never have been made. Each ion has the lowest form that any start reached. Other isomers weren't searched for, and may lie lower. The check that follows covers only the members that are marked as within it. On 16 measured thresholds of dissociative ionisation (of halomethanes, three hydrides and three carbonyls), ωB97M-V is off by a mean of 0.25 eV (2.1%), which passes the limit of 3% that was set beforehand, as do its trends."], "members": [{"member": "e⁻ + Ta(NtBu) → Ta⁺ + NtBu + 2 e⁻", "note": "CCSD(T) is unsure, since its triples move it by 0.77 eV for this value. One determinant may give only part of the spin–orbit lowering of the free Ta⁺, so thresholds that produce it may be too high.", "ωB97M-V": 13.22, "PBE0-D3(BJ)": 13.08, "r²SCAN-D4": 12.97, "B2GP-PLYP-D3(BJ)": 13.65, "CCSD(T)": 13.55}, {"member": "e⁻ + Ta(NtBu)(NEtMe) → Ta(NEtMe)⁺ (rearranged) + NtBu + 2 e⁻", "note": "Ta(NEtMe)⁺ has 1 new Ta–C contact at a bonding distance (2.58 Å) and 1 new Ta–H contact at a bonding distance (2.28 Å). So this value isn't comparable with an intact ion's. The doublet of Ta(NEtMe)⁺ lies too close to its quartet to be sure of its spin.", "ωB97M-V": 12.36, "PBE0-D3(BJ)": 12.05, "r²SCAN-D4": 12.04, "B2GP-PLYP-D3(BJ)": 12.71}, {"member": "e⁻ + Ta(NtBu)(NEtMe)2 → Ta(NEtMe)2⁺ (rearranged) + NtBu + 2 e⁻", "note": "Ta(NEtMe)2⁺ has 2 new Ta–C contacts at a bonding distance (2.67 Å). So this value isn't comparable with an intact ion's. The singlet of Ta(NEtMe)2⁺ lies too close to its triplet to be sure of its spin.", "ωB97M-V": 11.38, "PBE0-D3(BJ)": 11.18, "r²SCAN-D4": 11.18, "B2GP-PLYP-D3(BJ)": 11.61}, {"member": "e⁻ + Ta(NtBu)(NEtMe)3 → Ta(NEtMe)3⁺ + NtBu + 2 e⁻", "ωB97M-V": 11.02, "PBE0-D3(BJ)": 10.81, "r²SCAN-D4": 10.72, "B2GP-PLYP-D3(BJ)": 11.2}], "agreement": {"margin": 0.05, "all methods": {"on_each_member's_sign": {"agree": 4, "disagree": 0}, "on_each_pair's_order": {"agree": 6, "disagree": 0}}, "PBE0-D3(BJ) against ωB97M-V": {"on_each_member's_sign": {"agree": 4, "disagree": 0}, "on_each_pair's_order": {"agree": 6, "disagree": 0}, "mean_difference": -0.215, "mean_absolute_difference_as_percent_of_the_mean_size": 1.8, "mean_absolute_difference_in_changes_between_members_as_percent_of_their_mean_size": 6.9}, "r²SCAN-D4 against ωB97M-V": {"on_each_member's_sign": {"agree": 4, "disagree": 0}, "on_each_pair's_order": {"agree": 6, "disagree": 0}, "mean_difference": -0.268, "mean_absolute_difference_as_percent_of_the_mean_size": 2.2, "mean_absolute_difference_in_changes_between_members_as_percent_of_their_mean_size": 5.4}, "B2GP-PLYP-D3(BJ) against ωB97M-V": {"on_each_member's_sign": {"agree": 4, "disagree": 0}, "on_each_pair's_order": {"agree": 6, "disagree": 0}, "mean_difference": 0.297, "mean_absolute_difference_as_percent_of_the_mean_size": 2.5, "mean_absolute_difference_in_changes_between_members_as_percent_of_their_mean_size": 11.5}}}, {"quantity": "the threshold at 0 K of dissociative attachment, with the electron on what remains, in eV", "methods_and_checks": ["A threshold is the least energy that an electron has to bring for the parts at rest, with no barrier or resonance calculated, and a negative one means that the step gives out energy. Single points in PySCF, in a triple-zeta basis with diffuse functions (quadruple zeta for CCSD(T)), on ωB97X-D3(BJ) structures, with a shared spin–orbit shift and, unless the value is vertical, zero-point energy. A member may never have been made. Each ion has the lowest form that any start reached. Other isomers weren't searched for, and may lie lower. Thresholds of attachment aren't checked against measurements."], "members": [{"member": "e⁻ + Ta(NtBu) → Ta⁻ + NtBu", "note": "One determinant may give only part of the spin–orbit lowering of the free Ta⁻, so thresholds that produce it may be too high.", "ωB97M-V": 5.73, "PBE0-D3(BJ)": 5.54, "r²SCAN-D4": 5.49, "B2GP-PLYP-D3(BJ)": 6.25, "CCSD(T)": 5.94}, {"member": "e⁻ + Ta(NtBu)(NEtMe) → Ta(NEtMe)⁻ + NtBu", "ωB97M-V": 5.63, "PBE0-D3(BJ)": 5.55, "r²SCAN-D4": 5.57, "B2GP-PLYP-D3(BJ)": 6.22}, {"member": "e⁻ + Ta(NtBu)(NEtMe)2 → Ta(NEtMe)2⁻ + NtBu", "note": "The methods disagree on the spin of Ta(NEtMe)2⁻: the singlet is lower in r²SCAN-D4, by up to 0.02 eV. The relaxed Ta(NEtMe)2⁻ is taken as the triplet in every method. In the reference determinant of B2GP-PLYP-D3(BJ), Ta(NEtMe)2⁻ is a mixture of spins (⟨S²⟩ is 2.36, against 2.00 for a pure triplet), which makes B2GP-PLYP-D3(BJ) less sure.", "ωB97M-V": 5.74, "PBE0-D3(BJ)": 5.76, "r²SCAN-D4": 5.83, "B2GP-PLYP-D3(BJ)": 6.25}, {"member": "e⁻ + Ta(NtBu)(NEtMe)3 → Ta(NEtMe)3⁻ + NtBu", "note": "The double hybrid lies 0.60 eV outside the other functionals' range for this value. Either side may be wrong, as where one determinant describes a species badly. In the reference determinant of B2GP-PLYP-D3(BJ), Ta(NEtMe)3⁻ is a mixture of spins (⟨S²⟩ is 1.49, against 0.75 for a pure doublet), which makes B2GP-PLYP-D3(BJ) less sure. Its own record has more doubts.", "ωB97M-V": 6.31, "PBE0-D3(BJ)": 6.2, "r²SCAN-D4": 6.14, "B2GP-PLYP-D3(BJ)": 6.91}], "agreement": {"margin": 0.05, "all methods": {"on_each_member's_sign": {"agree": 4, "disagree": 0}, "on_each_pair's_order": {"agree": 3, "disagree": 1, "too_close_to_tell": 2}}, "PBE0-D3(BJ) against ωB97M-V": {"on_each_member's_sign": {"agree": 4, "disagree": 0}, "on_each_pair's_order": {"agree": 4, "disagree": 0, "too_close_to_tell": 2}, "mean_difference": -0.09, "mean_absolute_difference_as_percent_of_the_mean_size": 1.7, "mean_absolute_difference_in_changes_between_members_as_percent_of_their_mean_size": 32.2}, "r²SCAN-D4 against ωB97M-V": {"on_each_member's_sign": {"agree": 4, "disagree": 0}, "on_each_pair's_order": {"agree": 4, "disagree": 1, "too_close_to_tell": 1}, "mean_difference": -0.095, "mean_absolute_difference_as_percent_of_the_mean_size": 2.4, "mean_absolute_difference_in_changes_between_members_as_percent_of_their_mean_size": 53.7}, "B2GP-PLYP-D3(BJ) against ωB97M-V": {"on_each_member's_sign": {"agree": 4, "disagree": 0}, "on_each_pair's_order": {"agree": 3, "disagree": 0, "too_close_to_tell": 3}, "mean_difference": 0.555, "mean_absolute_difference_as_percent_of_the_mean_size": 9.5, "mean_absolute_difference_in_changes_between_members_as_percent_of_their_mean_size": 16.6}}}]}